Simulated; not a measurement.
{"formula": "AgCu2Cl6", "space_group": "P-1", "property": "magnetic ordering temperature, exchange couplings and magnons", "method": {"name": "r²SCAN+U+rVV10 (U = 3 eV on Cu) fit to collinear orders' energies, with a classical Monte Carlo", "program": "The DFT code and UppASD 6.0.2", "known_error": "Our tests had too few crystals with such spins to give its error."}, "notes": ["The couplings are from the energies of collinear orders, with the relaxed crystal held. 27 runs were made, in cells of up to 18 atoms. The k-meshes have 48 to 120 points.", "Without a U, this fit gave KCuF₃ five times its measured temperature, so with spins on Cu its temperatures may be far too high.", "The Curie–Weiss temperature is much rougher than an ordering temperature, and can have the wrong sign where couplings compete.", "A coupling's neighbours are the number of such pairs that an atom of its first site has, on average.", "With the same couplings, quantum spins S would have mean-field and Curie–Weiss temperatures (S + 1)/S times as large as these classical ones.", "With a U the couplings and magnons may still be too strong. Classical spins order too low, which can hide that in the temperature.", "The remaining notes are on the crystal's structure and ground state.", "r²SCAN+U+rVV10 can choose the wrong magnetic order, or give one to a crystal that really has none.", "Where Cu is beyond divalent, the gap and the moments can be false: r²SCAN with a U gave both to LaCuO₃, whose films are paramagnetic metals (Wang et al., arXiv:2504.07369, 2025)."], "caution": "The crystal's structure or ground state is in some doubt; see the notes after the results.", "structure": {"cell": {"a": 5.978, "b": 6.159, "c": 6.292, "alpha": 84.47, "beta": 71.89, "gamma": 65.22}, "sites": [["Ag", "1a", 0, 0, 0], ["Cu", "2i", 0.162, 0.6683, 0.4895], ["Cl", "2i", 0.041, 0.4032, 0.7284], ["Cl", "2i", 0.2683, 0.9392, 0.2483], ["Cl", "2i", 0.3733, 0.7155, 0.7167]], "relaxed_in": "r²SCAN+U+rVV10 (U = 3 eV on Cu)", "starting_structure": "a calculated one from the Alexandria database"}, "values": {"curie_temperature_K": 58, "mean_field_temperature_K": 92, "curie_weiss_temperature_K": 92, "model_keeps_the_order": true, "magnon_bandwidth_meV": 100, "spin_wave_stiffness_meV_Å2": 91, "exchange_stiffness_pJ_per_m": 0.55, "mean_spins_with_what_they_induce_μB": {"Ag": 1.0, "Cu": 1.0}, "chief_couplings": [{"pair": "Cu–Cu", "distance_Å": 3.35, "neighbours": 1, "J_meV": 6.21}, {"pair": "Cu–Cu", "distance_Å": 3.73, "neighbours": 1, "J_meV": -3.69}, {"pair": "Cu–Cu", "distance_Å": 6.16, "neighbours": 2, "J_meV": 1.39}, {"pair": "Ag–Cu", "distance_Å": 3.62, "neighbours": 2, "J_meV": 5.06}, {"pair": "Ag–Cu", "distance_Å": 3.69, "neighbours": 2, "J_meV": 4.4}, {"pair": "Ag–Cu", "distance_Å": 5.2, "neighbours": 2, "J_meV": 4.81}, {"pair": "Ag–Cu", "distance_Å": 5.2, "neighbours": 2, "J_meV": 2.44}, {"pair": "Ag–Ag", "distance_Å": 6.16, "neighbours": 2, "J_meV": -3.12}]}, "ground_state": {"method": "r²SCAN+U+rVV10", "program": "dft", "energy_above_hull_meV_per_atom": 20, "magnetic_order": "ferromagnetic"}, "notes_on_the_results": {"notes": ["They are fitted to E = −Σ J e·e over pairs of unit vectors, so a positive J favours parallel spins. There are 16 couplings, out to 6.3 Å, which take in those of longer bonds. Of the couplings, 8 are too small to tell from none, and taken as none. The fit has no separate term for one bond within that reach, at 6.29 Å, so its coupling is either missing or taken in by others. The fit misses the energies by 0.55 meV per spin, where those energies span 24 meV per spin. With only 7 of the couplings it misses by 0.78, so the others may be standing in for something else, and the results are rough. Divalent silver is like divalent copper, for which KCuF₃ came out over four times too warm, and it has hardly been tested here.", "All of one atom's couplings add up to: Ag +27.2, Cu +22.0 meV.", "In the model this order is stable against every small turn, so no spiral, canting or other order lies lower.", "The magnons are from linear spin-wave theory without anisotropy. Their stiffness is the geometric mean of three principal values that run from 23 to 220 meV Å².", "The remaining notes are on the crystal's structure and ground state.", "The crystal has moments on Ag, which has no U, and in our tests on such compounds so narrow a gap in r²SCAN+U+rVV10 was typically a seventh of HSE06's."]}, "run_times": {"this_property": ["r²SCAN+U+rVV10 single point, 27 runs (spin-polarised): from 8 s (18 atoms, 48 k-points) to 51 s (18 atoms, 60 k-points) on 16 vCPUs, summing to 9.0 min.", "UppASD, classical Heisenberg Monte Carlo temperature scan with the model's ground state and spin waves (3 spins and 13 couplings per cell, supercells of some thousands of spins): 16 s on 16 vCPUs (Intel Xeon).", "Together these used 2.5 vCPU-hours."]}}